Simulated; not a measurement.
{"formula": "ZnAu2F8", "space_group": "P2_1/c", "property": "point defect", "of": {"defect": "Au on Zn's site"}, "method": {"name": "HSE06 supercell at one k-point, with the atoms held where r²SCAN left them after a search in PBEsol, and corrected for its size", "program": "VASP 6.6.1, with our DFT code for the band gap and the permittivities, and pydefect 0.10.1 for the correction"}, "notes": ["Charges from +3 to −1 were calculated, in a supercell of 88 atoms whose images lie 11.0 Å apart. There, at one mean-value k-point, away from Γ, VASP relaxed 18 defect structures with PBEsol, and then, with r²SCAN, the best at each charge that the defect held. A relaxation stops, often at its first step in the second functional, once it is predicted to gain under 4 meV more in the first or 8 meV in the second, and that gain is counted. One that runs out of steps may have up to 50 meV left. The size correction (after Kumagai and Oba) uses a static permittivity of 4.1 to 6.7 by axis.", "Where Au has a partly filled d or f shell, its levels are less sure, since its structures and spins come from semilocal functionals, and a hybrid too can misplace such a shell.", "Each charge's spin was chosen at a k-point that splits degenerate levels, and in PBEsol unless another came close there, so a higher one may be the true one. Only the nearest neighbours are listed, so longer bonds may be left out.", "The remaining notes are on the crystal's structure and ground state.", "In our tests on compounds of Rh, Ir, Pd, Pt or Au with oxygen or a halogen, the gap in r²SCAN was typically 30 to 50% narrower than HSE06's, which may itself be too wide."], "caution": "Some of these results are doubtful; see the notes after them.", "values": {"host_band_gap_eV": 3.92, "stable_charges": [1, 0, -1], "transition_levels": [{"charges": "+1/0", "above_valence_band_eV": 1.02, "below_conduction_band_eV": 2.9}, {"charges": "0/-1", "above_valence_band_eV": 3.67, "below_conduction_band_eV": 0.25}]}, "structure": {"cell": {"a": 5.517, "b": 5.509, "c": 10.777, "beta": 109.73}, "sites": [["Zn", "2a", 0, 0, 0], ["Au", "4e", 0.3673, 0.2057, 0.3367], ["F", "4e", 0.0674, 0.1004, 0.1914], ["F", "4e", 0.1657, 0.2052, 0.4561], ["F", "4e", 0.329, 0.6902, 0.5199], ["F", "4e", 0.4357, 0.7006, 0.2783]], "relaxed_in": "r²SCAN", "starting_structure": "a measured one from the Crystallography Open Database"}, "ground_state": {"method": "r²SCAN", "program": "our DFT code", "energy_above_hull_meV_per_atom": 0, "magnetic_order": "none"}, "notes_on_the_results": {"notes": ["VASP then ran HSE06 on three of the defect's structures and on the perfect cell, with the atoms held. Those are the states that were stable in r²SCAN or might become so, with any other spin that lay lowest in PBEsol but that neither of the two could hold, and the hybrid hasn't tested any other charge. The valence-band top is the perfect cell's highest level, moved by r²SCAN's step from its k-point to the true top, and the gap of 3.9 eV is HSE06's by our DFT code. These values leave out spin–orbit coupling, which narrows the ground state's gap by 0.09 eV.", "As the Fermi level rises through the gap, the defect's charge goes from +1 to 0, then −1. (+1/0) lies 1.02 eV above the valence-band top and 2.90 eV below the conduction-band bottom. (0/−1) lies 3.67 eV above the valence-band top and 0.25 eV below the conduction-band bottom.", "Counting from the valence-band top, the study from r²SCAN's energies, in the same gap, has (+1/0) at 1.32 eV; (0/−1) at 3.20 eV.", "At a charge of +1, with two unpaired electrons and 56% of the atoms' spin on one Au, it has 6 F at 2.13 to 2.17 Å, where Zn had 6 F at 2.00 to 2.04 Å. At a charge of 0, with one unpaired electron and 71% of the atoms' spin on one Au, it has 6 F at 2.09 to 2.37 Å, where Zn had 6 F at 2.00 to 2.04 Å. At a charge of −1, it has 6 F at 2.23 to 2.30 Å, where Zn had 6 F at 2.00 to 2.04 Å.", "In the study in r²SCAN, the last electron at a charge of −1 is bound hardly more deeply, if at all, than one that traps itself in the perfect crystal, which gains 0.80 eV with its self-interaction avoided. So it may belong or pass to the host, and that charge may not be stable. HSE06 often makes so wide a gap too narrow, by a few tenths of an eV or, in the widest, by over 2 eV, so levels may lie further from one edge or both than is given, and one just inside the true gap may be missed.", "The remaining notes are on the crystal's structure and ground state.", "Learned potentials relaxed some other structures of this formula and put them higher, and DFT didn't calculate them, so one may still be lower."], "on_the_method": {"known_error": "This sort of defect wasn't checked systematically, but donors' levels deeper than 0.1 eV were 0.3 eV from measured ones on average, and anion vacancies' 0.5 eV."}}, "run_times": {"this_property": ["Our DFT code, r²SCAN single point (22 atoms, 36 k-points): 16 s on 4 vCPUs (AMD EPYC).", "Our DFT code, HSE06 single point with band energies (22 atoms, 32 k-points, bands at 1 k-point): 2.0 min on 16 vCPUs (AMD EPYC).", "Our DFT code, r²SCAN single point with band energies (22 atoms, 72 k-points, bands at 4 k-points): 27 s on 4 vCPUs (AMD EPYC).", "Our DFT code, r²SCAN DFPT Γ-point phonons, permittivity and Born charges with their ground state (22 atoms, 48 k-points, further k-points of its own for the field's response): 1.8 min on 16 vCPUs (AMD EPYC).", "pydefect, finite-size charge corrections, 20 runs: 2 to 7 s each on 4 vCPUs, summing to 59 s.", "Its runs, timed or not, include those on the perfect crystal, and the semilocal search for the defect's structures."]}}